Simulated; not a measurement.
{"formula": "Rh2O3", "space_group": "Pbcn", "property": "point defect", "of": {"defect": "Mn on Rh's site"}, "method": {"name": "r²SCAN supercell at one k-point, searched from several starting structures in PBEsol, relaxed in VASP, given its energies by single points in our DFT code, corrected for its size, and set against HSE06's band edges", "program": "VASP 6.6.1 for the supercells' structures, with our DFT code for their energies, our DFT code for the band edges and the permittivity, and pydefect 0.10.1 for the correction", "known_error": "Twenty-nine levels of Ti to Cu, nearly all in tetrahedral semiconductors, were 0.2 eV from measured ones on average, but both in gaps of over 3.5 eV were 0.8 too high; formation energies were 0.5 eV off for Schottky and Frenkel pairs, nearly all in halides, and a like calculation of neutral oxygen vacancies was 0.8 eV off. All those tests but the oxygen vacancies' had VASP's energies for the supercells, and not our DFT code's. The cells weren't relaxed again in our DFT code, which would usually change the energies only slightly. A capture's relaxation and emission peak are more sensitive to that."}, "notes": ["Charges from +4 to −2 were calculated, in a supercell of 80 atoms whose images lie 10.4 Å apart. There, at one mean-value k-point, away from Γ, VASP relaxed 38 defect structures with PBEsol, and then, with r²SCAN, the best at each charge that the defect held. A relaxation stops, often at its first step in the second functional, once it is predicted to gain under 4 meV more in the first or 8 meV in the second, and that gain is counted. One that runs out of steps may have up to 50 meV left. The size correction (after Kumagai and Oba) uses a static permittivity of 15.7 to 18.1 by axis.", "Only the nearest neighbours are listed, so longer bonds may be left out. In such a compound of Rh, HSE06's gap may be too wide as well as too narrow, and the levels' depths err with it. The edges' error also passes into the formation energies of charged states, and of those with a shallow or localised carrier.", "The remaining notes are on the crystal's structure and ground state.", "The measured crystal that matches it was made under high pressure, and may be only metastable at normal pressure."], "caution": "Some of these results are doubtful; see the notes after them.", "values": {"host_band_gap_eV": 2.54, "stable_charges": [1, 0, -1], "further_charges_may_be_stable": true, "transition_levels": [{"charges": "+1/0", "above_valence_band_eV": 1.21, "below_conduction_band_eV": 1.33}, {"charges": "0/-1", "above_valence_band_eV": 1.83, "below_conduction_band_eV": 0.71}], "formation_energy_with_fermi_level_at_valence_band_top_eV": {"+1": -0.73, "0": 0.48, "-1": 2.31}, "formation_energy_with_fermi_level_in_mid_gap_eV": 0.48, "growth_for_these_energies": {"favours_the_defect": "most", "chemical_potentials_from_elements_at_0_K_eV": {"Mn": -3.04, "Rh": 0.0}, "in_equilibrium_with": ["elemental Rh", "solid MnO₂ from the Materials Project"]}, "unpaired_electrons": {"+1": 3, "0": 4, "-1": 5}, "capture_of_a_carrier": {"charge_before": 1, "captures": "electron", "zero_phonon_line_eV": 1.33, "relaxation_energy_eV": 0.17, "mean_phonon_energy_meV": 55, "huang_rhys_factor": null, "classical_barrier_to_nonradiative_capture_eV": null, "emission_peak_if_radiative_eV": 1.16, "emission_width_at_300_K_eV": 0.26}}, "structure": {"cell": {"a": 7.265, "b": 5.183, "c": 5.389}, "sites": [["Rh", "8d", 0.1063, 0.2497, 0.0308], ["O", "4c", 0, 0.5511, 0.25], ["O", "8d", 0.1512, 0.1062, 0.3872]], "relaxed_in": "r²SCAN", "starting_structure": "a measured one from the Crystallography Open Database"}, "ground_state": {"method": "r²SCAN", "program": "our DFT code", "energy_above_hull_meV_per_atom": 0, "magnetic_order": "none"}, "notes_on_the_results": {"notes": ["Aligned by the mean electrostatic potential, HSE06's valence-band top lies 1.01 eV below r²SCAN's, and its conduction-band bottom 0.59 eV above r²SCAN's, whose gap is 0.94 eV with the supercell's settings. Unless it is said below, a deep level stays put while those edges move, so its depth changes by that edge's shift.", "The formation energies and levels are from single points in our DFT code with r²SCAN, at the same k-point, on the structures that VASP relaxed: the perfect cell's and the defect's at charges of +2, +1, 0, −1 and −2. The elements' energies are our DFT code's too, as the chemical potentials are. The structures, the spins, the orbitals that decide which states count and the relaxation that follows a capture are VASP's. So are r²SCAN's own gap and band edges above. Any other structure's energy is VASP's, plus the two codes' difference at the nearest of those charges.", "At a charge of +1, with three unpaired electrons and 87% of the atoms' spin on one Mn, it has 6 O at 1.92 to 2.09 Å, where Rh had 6 O at 1.99 to 2.11 Å. At a charge of 0, with four unpaired electrons and 91% of the atoms' spin on one Mn, it has 6 O at 1.92 to 2.17 Å, where Rh had 6 O at 1.99 to 2.11 Å. At a charge of −1, with five unpaired electrons and 89% of the atoms' spin on one Mn, it has 6 O at 2.03 to 2.18 Å, where Rh had 6 O at 1.99 to 2.11 Å.", "At a charge of +1 the defect can capture an electron from the conduction-band bottom, which frees 1.33 eV. The atoms then move, by 1.0 amu^½ Å in mass-weighted distance, and give 0.17 eV to phonons, so the emission peaks at 1.16 eV. By the forces that set off that motion, the phonons' mean energy is 55 meV. That makes the band 0.23 eV wide at half its height in the cold, and 0.26 eV at 300 K. The classical barrier to capture and the Huang–Rhys factor are too sensitive to the small forces that were left on the initial structure to be given. Any error in HSE06's gap passes into these energies. Stiff modes rule the phonons' mean energy, so a Huang–Rhys factor made from it would be a lower bound. This isn't the light of a transition within Mn's own d or f shells, which wasn't calculated. In our tests in GaN, this method's emission peaks were 0.15 to 0.9 eV too low.", "Where Mn has a partly filled d or f shell, its levels are less sure, since r²SCAN misplaces such a shell. At a charge of −2 a state with four unpaired electrons lay lowest in PBEsol, but had some of its charge in a band. So the one that was kept, with no unpaired electrons, may be an excited state, and that charge more stable than it seems.", "With the Fermi level at the valence-band top, the formation energy is 2.57 eV at a charge of +2 and 6.15 eV at −2. By these runs those charges are never stable, and in a larger cell the defect may not keep them.", "O₂ is taken as no richer than at 1000 K and 1 bar, and all else is at 0 K. With the Fermi level less than 0.73 eV above the valence-band top, or less than 0.23 eV below the conduction-band bottom, its energy is below zero, so it would form until it had pushed the Fermi level back.", "The remaining notes are on the crystal's structure and ground state.", "In our tests on compounds of Rh, Ir, Pd, Pt or Au with oxygen or a halogen, so narrow a gap in r²SCAN was typically 45 to 65% narrower than HSE06's, which may itself be too wide."]}, "run_times": {"this_property": ["Our DFT code, r²SCAN single point (20 atoms, 54 k-points): 7 s on 4 vCPUs (AMD EPYC).", "Our DFT code, HSE06 single point with band energies (20 atoms, 90 k-points, bands at 4 k-points): 3.0 min on 16 vCPUs (AMD EPYC).", "Our DFT code, r²SCAN single point with band energies (20 atoms, 96 k-points, bands at 4 k-points): 13 s on 4 vCPUs (AMD EPYC).", "Our DFT code, r²SCAN DFPT Γ-point phonons, permittivity and Born charges with their ground state (20 atoms, 120 k-points, further k-points of its own for the field's response): 73 s on 16 vCPUs (AMD EPYC).", "pydefect, finite-size charge corrections, 40 runs: 2 to 4 s each on 4 vCPUs (AMD EPYC), summing to 95 s.", "Our DFT code, r²SCAN single point, 6 runs (80 atoms, 1 k-point): from 60 s (charged cell) to 2.6 min (spin-polarised) on 4 vCPUs (Intel Xeon), summing to 10 min.", "Its runs, timed or not, include those on the perfect crystal, and any on an element, but not those behind its hull of competing phases."]}}